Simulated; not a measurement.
{"formula": "Pd4Au3In4", "space_group": "Immm", "property": "electric field gradients and quadrupole couplings", "method": {"name": "r²SCAN", "program": "our DFT code", "known_error": "These runs use's own PAW data, which differ from the ground state's."}, "notes": ["The gradients are for atoms at rest. Vzz is the tensor's principal value of largest size. A coupling is the size of eQVzz/h, for the isotope's tabulated quadrupole moment Q (Stone, IAEA, INDC(NDS)-0833, 2021). A site's number counts its element's sites in the structure's order.", "Spin–orbit coupling is left out, which can move the gradients at and beside Au and In. In our tests it moved some heavy elements' by next to nothing, and Bi's in Bi₂Se₃ by over half."], "caution": "Some of these results are doubtful; see the notes after them.", "values": {"sites": {"Pd1": {"Vzz_1e21_V_per_m2": -2.98, "asymmetry": 0.79, "isotope": "105Pd", "quadrupole_coupling_size_MHz": 47.5, "highest_NQR_line_MHz": 13.0}, "Pd2": {"Vzz_1e21_V_per_m2": 6.4, "asymmetry": 0.12, "isotope": "105Pd", "quadrupole_coupling_size_MHz": 102, "highest_NQR_line_MHz": 30.5}, "Au1": {"Vzz_1e21_V_per_m2": -19.4, "asymmetry": 0.17, "Vzz_axis": "along c", "isotope": "197Au", "quadrupole_coupling_size_MHz": 257, "highest_NQR_line_MHz": 129}, "Au2": {"Vzz_1e21_V_per_m2": 14.0, "asymmetry": 0.79, "Vzz_axis": "along a", "isotope": "197Au", "quadrupole_coupling_size_MHz": 186, "highest_NQR_line_MHz": 102}, "In1": {"Vzz_1e21_V_per_m2": -11.2, "asymmetry": 0.18, "isotope": "115In", "quadrupole_coupling_size_MHz": 209, "highest_NQR_line_MHz": 34.7}, "In2": {"Vzz_1e21_V_per_m2": -3.01, "asymmetry": 0.99, "isotope": "115In", "quadrupole_coupling_size_MHz": 56.2, "highest_NQR_line_MHz": 8.58}}}, "structure": {"cell": {"a": 3.588, "b": 4.38, "c": 25.648}, "sites": [["Pd", "4i", 0, 0, 0.0878], ["Pd", "4i", 0, 0, 0.2515], ["Au", "2b", 0, 0.5, 0.5], ["Au", "4j", 0.5, 0, 0.3382], ["In", "4i", 0, 0, 0.4321], ["In", "4j", 0.5, 0, 0.1732]], "relaxed_in": "r²SCAN", "starting_structure": "a calculated one from the Alexandria database"}, "ground_state": {"method": "r²SCAN", "program": "our DFT code", "energy_above_hull_meV_per_atom": 48, "magnetic_order": "none"}, "notes_on_the_results": {"notes": ["By Löwdin's projections in our DFT code, Au1's d orbitals hold 9.69 electrons, and dxy + dx²−y² − (dxz + dyz)/2 − dz² is +0.05, with z along the axis of Vzz; Au2's d orbitals hold 9.68 electrons, and dxy + dx²−y² − (dxz + dyz)/2 − dz² is 0.00, with z along the axis of Vzz. These counts move charge from anions to cations, so they compare only between sites with like neighbours, and to about 0.03 electron. A positive imbalance makes Vzz more positive, but uneven p orbitals, which aren't counted, often outweigh it.", "The gradient at Pd1 and Pd2 is what is left of large parts that cancel. In our repeats of gradients over 0.3 × 10²¹ V/m² that passed our other checks, our DFT code's and VASP's sizes differed by over a quarter at 3 of 36 sites of Pd.", "The gradient at Au1 and Au2 is less sure than the known error says. Those of linear gold(I) were 11 to 38% too small, and those of square-planar gold(III) up to 1.9 mm/s off, most of all where the measured one is near zero.", "At Pd1, Pd2, In1 and In2, a coarser mesh of k-points may change the gradient by up to a quarter, or by 0.04 × 10²¹ V/m² where it is small.", "Where the asymmetry is near 1, Vzz's sign and axis say little."]}, "run_times": {"this_property": ["Our DFT code, r²SCAN single point with electric field gradients (11 atoms, 960 k-points): 2.0 min on 4 vCPUs (Intel Xeon).", "Our DFT code, r²SCAN single point with electric field gradients on a coarser k-mesh as a check (11 atoms, 480 k-points): 39 s on 4 vCPUs (Intel Xeon).", "Our DFT code, r²SCAN single point (11 atoms, 480 k-points): 71 s on 4 vCPUs (Intel Xeon).", "Together these used 15 vCPU-minutes."]}}